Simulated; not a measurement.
{"material": "amorphous Y₀.₉Nb₀.₁O₁.₆ on monolayer WSe₂", "family": "amorphous insulators on monolayer channels", "design": {"channel": "WSe2", "host": "Y", "guest": "Nb", "share": 0.1, "nitrogen": 0}, "what": "one periodic stack of partly crystallised Y₀.₉Nb₀.₁O₁.₆ and monolayer WSe₂, with two interfaces", "formula": "Nb4W12Y40H8O74Se24", "method": "A stack is periodic, with one perfect trigonal prismatic sheet of 12 formula units between the two faces of a film of the insulator. The film was melted and quenched alone by the learned potential PET-MAD, with every mass set to 25 u, and four hydrogens on each face, which extra anions balance (two H₂O in an oxide). Restraints kept it within 21 Å, the anions apart, and each hydrogen on an anion near its face. That potential, with D3's dispersion, laid the sheet on the film and set the stack's height. Then r²SCAN+rVV10 relaxed its atoms for up to about eight steps at Γ, and r²SCAN at one other k-point lined up the sheet and the film's middle by the potentials at their atoms. The insulator's edges are medians over 6 cells of the glass alone, which PET-MAD quenched and r²SCAN relaxed. They are from PBE0 with 1/ε∞ of exact exchange, in one snapshot of PET-MAD's zero-point and 300 K vibrations. The sheet is cut from the 2H crystal, as r²SCAN+rVV10 relaxes that. Its edges are the free sheet's in HSE06, each moved as spin–orbit coupling moves r²SCAN's. The code is our DFT code, but for the crystal, the spin–orbit shifts and the glass's ε∞, which are VASP's.", "check_against_measurements": {"summary": "This method failed its check, against 20 barriers for holes by photoemission on MoS₂ and WS₂ of one or more layers. A change of insulator was 1.31 eV off (root mean square), where 0.5 was allowed and predicting no change gives 1.28. The values were 1.0 eV off, and the worst, one each of TiO₂ and ZnO, 2.5 eV. Three changes of channel on silica were 0.95 eV off, against 0.57. Six conduction edges by internal photoemission were from 0.4 eV too low to 1.4 eV too high. These figures are from before hydrogen was tethered to the anions in the melt. The channel's gap, which the barrier for electrons subtracts, is unchecked, as are the density, the permittivity and the bonds.", "properties": {}}, "caveats": ["The barriers rest on the dipoles of the film's faces, which the potential and the assumed amount of hydrogen set, and the standard errors leave that out. The potential feels no long-range field, and nothing keeps a film unpolarised. So a stack's barriers are for the film's middle, between faces whose own can differ by 2 eV. An insulator that is grown on a sheet may meet it quite differently, and its screening of the sheet's gap isn't included.", "A stack has a gap if r²SCAN gives it over 0.3 eV at its one k-point. The others are averaged in, and the mean is unsound if they are the majority.", "By our own rule, a cell is partly crystallised if its cations' strongest Bragg peak is over half a perfect crystal's. Glassy ones have 0.15 to 0.4 of it, and some lie between.", "The hybrid's gaps of these glasses can miss those of real films by about 2 eV either way. Silica's is 9.9 eV against a measured 8.9 (Afanas'ev and Stesmans, 2000).", "The quick quench leaves defects in some films, such as molecules of water, or silicon with under four anions."], "this_stack": {"electron_barrier_ev": 2.43, "hole_barrier_ev": 1.499, "r2scan_gap_at_one_k_point_ev": 1.774}, "mean_of_all_stacks": {"electron_barrier_ev": 2.531, "hole_barrier_ev": 1.403, "percent_with_a_gap": 100.0}, "partly_crystallised": true, "strongest_bragg_peak_of_the_cations": 0.656, "closest_pair_across_without_hydrogen": {"atoms": "Se–O", "angstrom": 3.02}, "hydrogens_on_no_anion": 0, "oxygens_with_two_or_more_hydrogens": 0, "quench_ps": 14.1, "structure_from_learned_potential": {"lattice_angstrom": [[11.424, 0.0, 0.0], [-5.712, 9.894, 0.0], [0.0, 0.0, 24.216]], "sites_fractional": [["W", 0.1524, 0.6754, 0.0634], ["Se", 0.8186, 0.3405, 0.9933], ["Se", 0.8177, 0.3399, 0.1313], ["W", 0.3204, 0.0067, 0.0612], ["Se", 0.9864, 0.6725, 0.9935], ["Se", 0.985, 0.6742, 0.1316], ["W", 0.1537, 0.1746, 0.0604], ["Se", 0.8189, 0.8385, 0.9927], ["Se", 0.8195, 0.8407, 0.1295], ["W", 0.3208, 0.5068, 0.0629], ["Se", 0.9856, 0.1746, 0.9926], ["Se", 0.9846, 0.1723, 0.128], ["W", 0.4852, 0.8391, 0.0624], ["Se", 0.1508, 0.5073, 0.9969], ["Se", 0.1523, 0.5059, 0.1312], ["W", 0.4863, 0.3404, 0.0614], ["Se", 0.1528, 0.006, 0.9924], ["Se", 0.1538, 0.0079, 0.1286], ["W", 0.6518, 0.6727, 0.0621], ["Se", 0.3201, 0.3417, 0.9924], ["Se", 0.3194, 0.3384, 0.1299], ["W", 0.8184, 0.0058, 0.0605], ["Se", 0.4851, 0.6727, 0.9935], ["Se", 0.4864, 0.6733, 0.1317], ["W", 0.6519, 0.1736, 0.0618], ["Se", 0.3192, 0.8386, 0.9936], ["Se", 0.3201, 0.842, 0.1312], ["W", 0.8191, 0.5072, 0.0625], ["Se", 0.4863, 0.1735, 0.9925], ["Se", 0.4853, 0.1733, 0.1304], ["W", 0.9858, 0.839, 0.0614], ["Se", 0.6535, 0.5073, 0.9931], ["Se", 0.6517, 0.5067, 0.1312], ["W", 0.9832, 0.3394, 0.0625], ["Se", 0.6508, 0.0059, 0.9929], ["Se", 0.6533, 0.0059, 0.1296], ["O", 0.0632, 0.5277, 0.6393], ["O", 0.9921, 0.4889, 0.8429], ["O", 0.4635, 0.6833, 0.384], ["Y", 0.0055, 0.4496, 0.5477], ["Y", 0.1649, 0.9902, 0.6808], ["Y", 0.5564, 0.8904, 0.4278], ["Y", 0.1421, 0.0323, 0.3038], ["O", 0.4545, 0.0152, 0.3937], ["Y", 0.483, 0.7059, 0.2967], ["Y", 0.4368, 0.9473, 0.691], ["O", 0.57, 0.9032, 0.5299], ["O", 0.7752, 0.3371, 0.3787], ["Y", 0.6142, 0.3932, 0.7697], ["Y", 0.5905, 0.2103, 0.4351], ["O", 0.8795, 0.1124, 0.5906], ["Y", 0.2178, 0.2342, 0.4175], ["O", 0.0229, 0.052, 0.7083], ["O", 0.8069, 0.5739, 0.7671], ["O", 0.2797, 0.4219, 0.6558], ["O", 0.5148, 0.5175, 0.3174], ["Y", 0.4054, 0.313, 0.671], ["O", 0.0276, 0.7549, 0.7017], ["Y", 0.1938, 0.5195, 0.7068], ["Y", 0.9428, 0.739, 0.5338], ["O", 0.3347, 0.7571, 0.4567], ["O", 0.1045, 0.3343, 0.5505], ["O", 0.2589, 0.2681, 0.3206], ["Y", 0.9053, 0.8848, 0.4204], ["O", 0.9196, 0.2186, 0.3167], ["O", 0.0058, 0.765, 0.4471], ["Y", 0.35, 0.1294, 0.559], ["O", 0.8949, 0.8939, 0.5178], ["O", 0.0857, 0.8671, 0.6015], ["Y", 0.48, 0.0041, 0.3027], ["O", 0.9946, 0.1179, 0.4441], ["O", 0.2988, 0.1705, 0.8697], ["Y", 0.8098, 0.3484, 0.2893], ["O", 0.9947, 0.4528, 0.4547], ["O", 0.2751, 0.7995, 0.636], ["Y", 0.011, 0.6878, 0.7941], ["Nb", 0.4557, 0.3213, 0.3169], ["Y", 0.9095, 0.2487, 0.4134], ["O", 0.3061, 0.5254, 0.7815], ["O", 0.3856, 0.1377, 0.2905], ["Nb", 0.0771, 0.7013, 0.6331], ["Y", 0.6719, 0.4329, 0.5733], ["Y", 0.2587, 0.9881, 0.8342], ["O", 0.6867, 0.7719, 0.2621], ["O", 0.6842, 0.7977, 0.4444], ["O", 0.7564, 0.8053, 0.754], ["O", 0.3762, 0.1014, 0.6482], ["O", 0.0245, 0.4426, 0.2624], ["Nb", 0.1145, 0.3587, 0.2977], ["O", 0.7093, 0.5916, 0.5083], ["Y", 0.7846, 0.6744, 0.6917], ["Y", 0.7391, 0.6201, 0.292], ["O", 0.4616, 0.3743, 0.5836], ["Y", 0.4841, 0.6267, 0.6449], ["O", 0.7691, 0.6431, 0.3795], ["O", 0.7229, 0.2759, 0.7664], ["O", 0.6742, 0.1325, 0.2524], ["O", 0.105, 0.6714, 0.548], ["O", 0.9088, 0.5759, 0.3025], ["Y", 0.0439, 0.2104, 0.6533], ["Y", 0.8038, 0.988, 0.2846], ["O", 0.3045, 0.9694, 0.7493], ["O", 0.6912, 0.7146, 0.6185], ["Y", 0.769, 0.291, 0.6775], ["O", 0.062, 0.2157, 0.8118], ["Y", 0.9244, 0.575, 0.3974], ["O", 0.315, 0.9557, 0.5118], ["O", 0.7158, 0.1218, 0.4582], ["O", 0.6405, 0.3831, 0.672], ["Y", 0.9123, 0.2825, 0.8007], ["O", 0.7866, 0.0613, 0.8194], ["O", 0.6286, 0.0883, 0.6484], ["Y", 0.344, 0.7893, 0.5448], ["Y", 0.6958, 0.1132, 0.5597], ["O", 0.4479, 0.7808, 0.8265], ["O", 0.245, 0.199, 0.5029], ["O", 0.1229, 0.3533, 0.3804], ["Nb", 0.2693, 0.6552, 0.8299], ["Y", 0.2828, 0.3246, 0.8262], ["O", 0.1393, 0.8587, 0.2586], ["O", 0.6287, 0.3835, 0.2802], ["O", 0.1466, 0.2956, 0.2304], ["O", 0.3837, 0.278, 0.7581], ["O", 0.4498, 0.7454, 0.7029], ["O", 0.1718, 0.652, 0.7636], ["O", 0.2013, 0.7641, 0.8605], ["Y", 0.5431, 0.6818, 0.7753], ["Y", 0.5699, 0.5797, 0.4183], ["Y", 0.9337, 0.9912, 0.7886], ["Y", 0.235, 0.8815, 0.4301], ["O", 0.9809, 0.3228, 0.7136], ["Y", 0.0302, 0.107, 0.5346], ["Y", 0.3178, 0.4135, 0.5409], ["O", 0.0465, 0.8912, 0.8153], ["O", 0.4243, 0.6355, 0.5589], ["O", 0.3658, 0.8063, 0.2712], ["Y", 0.1417, 0.6649, 0.2831], ["O", 0.8048, 0.3351, 0.5818], ["O", 0.5668, 0.2316, 0.5228], ["O", 0.1433, 0.6838, 0.3715], ["O", 0.6178, 0.9313, 0.3338], ["O", 0.5559, 0.5447, 0.712], ["O", 0.4819, 0.3164, 0.3925], ["O", 0.2593, 0.5105, 0.8812], ["O", 0.1805, 0.1517, 0.614], ["O", 0.2545, 0.5428, 0.3086], ["O", 0.004, 0.0426, 0.2348], ["O", 0.3509, 0.4564, 0.4513], ["Y", 0.6724, 0.7784, 0.5365], ["O", 0.533, 0.5036, 0.8324], ["O", 0.9278, 0.9419, 0.3349], ["Y", 0.2506, 0.57, 0.4083], ["O", 0.1733, 0.0229, 0.3917], ["O", 0.8787, 0.608, 0.6103], ["H", 0.097, 0.1946, 0.225], ["H", 0.1956, 0.893, 0.2261], ["H", 0.9967, 0.9882, 0.2032], ["H", 0.6555, 0.1316, 0.2134], ["H", 0.5693, 0.5263, 0.8692], ["H", 0.2278, 0.5058, 0.9185], ["H", 0.6898, 0.0129, 0.8183], ["H", 0.9848, 0.4937, 0.8824]]}, "structure_after_r2scan": {"lattice_angstrom": [[11.424, 0.0, 0.0], [-5.712, 9.894, 0.0], [0.0, 0.0, 24.216]], "sites_fractional": [["W", 0.1345, 0.6842, 0.0561], ["Se", 0.8015, 0.3488, 0.9866], ["Se", 0.8008, 0.3488, 0.1249], ["W", 0.3035, 0.0164, 0.0543], ["Se", 0.9686, 0.6821, 0.986], ["Se", 0.9676, 0.6832, 0.1249], ["W", 0.1354, 0.1831, 0.0545], ["Se", 0.8016, 0.8486, 0.9854], ["Se", 0.8019, 0.8493, 0.1236], ["W", 0.3028, 0.5152, 0.0557], ["Se", 0.9687, 0.1838, 0.9855], ["Se", 0.9677, 0.1813, 0.1238], ["W", 0.4674, 0.8474, 0.0552], ["Se", 0.1331, 0.5163, 0.9891], ["Se", 0.1354, 0.5158, 0.1249], ["W", 0.4683, 0.3477, 0.0544], ["Se", 0.1354, 0.0157, 0.9853], ["Se", 0.1371, 0.0163, 0.1225], ["W", 0.6346, 0.6829, 0.055], ["Se", 0.3024, 0.3491, 0.9857], ["Se", 0.303, 0.3479, 0.1238], ["W", 0.8027, 0.0158, 0.0543], ["Se", 0.4673, 0.6812, 0.9859], ["Se", 0.4685, 0.6819, 0.1248], ["W", 0.6342, 0.1823, 0.0552], ["Se", 0.3016, 0.8483, 0.9861], ["Se", 0.3026, 0.8505, 0.1244], ["W", 0.8024, 0.5161, 0.0555], ["Se", 0.4691, 0.1823, 0.9849], ["Se", 0.468, 0.1822, 0.1242], ["W", 0.9681, 0.8485, 0.0547], ["Se", 0.6359, 0.5162, 0.9863], ["Se", 0.6343, 0.5156, 0.1239], ["W", 0.9668, 0.3476, 0.0562], ["Se", 0.6339, 0.0149, 0.9861], ["Se", 0.6352, 0.0142, 0.1233], ["O", 0.0638, 0.5214, 0.6449], ["O", 0.9861, 0.4641, 0.8408], ["O", 0.4811, 0.6863, 0.3881], ["Y", 0.0091, 0.4507, 0.5511], ["Y", 0.1745, 0.9901, 0.6845], ["Y", 0.566, 0.894, 0.4307], ["Y", 0.1488, 0.0377, 0.3055], ["O", 0.464, 0.0206, 0.3953], ["Y", 0.4938, 0.7115, 0.3004], ["Y", 0.4541, 0.9553, 0.6943], ["O", 0.5722, 0.9103, 0.5311], ["O", 0.7817, 0.3381, 0.3804], ["Y", 0.6123, 0.3826, 0.7703], ["Y", 0.5972, 0.215, 0.4361], ["O", 0.8518, 0.06, 0.5841], ["Y", 0.2304, 0.2422, 0.4198], ["O", 0.0051, 0.0182, 0.7105], ["O", 0.8126, 0.5527, 0.7635], ["O", 0.3023, 0.444, 0.6517], ["O", 0.5154, 0.5174, 0.312], ["Y", 0.4093, 0.3232, 0.6706], ["O", 0.0363, 0.7524, 0.7046], ["Y", 0.1733, 0.4747, 0.7087], ["Y", 0.9571, 0.7378, 0.537], ["O", 0.3459, 0.7633, 0.4577], ["O", 0.0938, 0.3231, 0.5559], ["O", 0.2617, 0.2721, 0.3213], ["Y", 0.9164, 0.8855, 0.4228], ["O", 0.9306, 0.2237, 0.3189], ["O", 0.0176, 0.7675, 0.449], ["Y", 0.3554, 0.1311, 0.5609], ["O", 0.9173, 0.8958, 0.5184], ["O", 0.0988, 0.8662, 0.6062], ["Y", 0.4921, 0.012, 0.3051], ["O", 0.0029, 0.1208, 0.4441], ["O", 0.298, 0.157, 0.8699], ["Y", 0.8201, 0.3544, 0.292], ["O", 0.9944, 0.4521, 0.4587], ["O", 0.2899, 0.7983, 0.6403], ["Y", 0.0143, 0.6731, 0.7929], ["Nb", 0.4629, 0.3279, 0.3177], ["Y", 0.9173, 0.2524, 0.4154], ["O", 0.3154, 0.5168, 0.7784], ["O", 0.3924, 0.1435, 0.2917], ["Nb", 0.0926, 0.7019, 0.6378], ["Y", 0.6774, 0.4346, 0.5739], ["Y", 0.2626, 0.9723, 0.8362], ["O", 0.6955, 0.7769, 0.2639], ["O", 0.6967, 0.8054, 0.4536], ["O", 0.7683, 0.7882, 0.7613], ["O", 0.3807, 0.1055, 0.6495], ["O", 0.035, 0.4505, 0.2659], ["Nb", 0.1251, 0.3639, 0.3002], ["O", 0.7302, 0.5806, 0.5053], ["Y", 0.7884, 0.6636, 0.692], ["Y", 0.7448, 0.6241, 0.2964], ["O", 0.464, 0.3694, 0.5819], ["Y", 0.4943, 0.6482, 0.6486], ["O", 0.7721, 0.6474, 0.3835], ["O", 0.7126, 0.2567, 0.7664], ["O", 0.686, 0.1387, 0.2533], ["O", 0.1173, 0.671, 0.5529], ["O", 0.9162, 0.5816, 0.3068], ["Y", 0.9971, 0.154, 0.6542], ["Y", 0.8134, 0.9922, 0.2873], ["O", 0.3098, 0.963, 0.7518], ["O", 0.6977, 0.7116, 0.6186], ["Y", 0.7749, 0.2999, 0.6781], ["O", 0.0622, 0.2077, 0.8084], ["Y", 0.9299, 0.5764, 0.4019], ["O", 0.317, 0.9569, 0.5131], ["O", 0.7221, 0.1253, 0.4594], ["O", 0.642, 0.3875, 0.6729], ["Y", 0.8964, 0.2555, 0.8014], ["O", 0.7853, 0.0392, 0.8268], ["O", 0.6403, 0.0978, 0.6487], ["Y", 0.3503, 0.7915, 0.5465], ["Y", 0.6924, 0.1184, 0.5587], ["O", 0.4473, 0.7618, 0.8321], ["O", 0.2504, 0.2034, 0.5062], ["O", 0.1323, 0.3598, 0.3831], ["Nb", 0.2694, 0.6359, 0.828], ["Y", 0.2833, 0.313, 0.8257], ["O", 0.1476, 0.8636, 0.2606], ["O", 0.6383, 0.3871, 0.2842], ["O", 0.1471, 0.3012, 0.23], ["O", 0.3809, 0.2714, 0.7565], ["O", 0.4988, 0.7843, 0.7099], ["O", 0.1707, 0.6291, 0.7608], ["O", 0.1978, 0.7419, 0.8582], ["Y", 0.5543, 0.6803, 0.7783], ["Y", 0.5862, 0.5866, 0.4319], ["Y", 0.9364, 0.973, 0.7943], ["Y", 0.2436, 0.8842, 0.4309], ["O", 0.9638, 0.29, 0.7121], ["Y", 0.0387, 0.1107, 0.5327], ["Y", 0.3169, 0.4182, 0.5493], ["O", 0.0516, 0.8762, 0.8188], ["O", 0.4275, 0.6425, 0.5624], ["O", 0.3749, 0.8135, 0.2751], ["Y", 0.1496, 0.6702, 0.288], ["O", 0.8102, 0.3342, 0.5845], ["O", 0.5724, 0.2287, 0.5249], ["O", 0.15, 0.6828, 0.3756], ["O", 0.628, 0.9368, 0.3365], ["O", 0.559, 0.5482, 0.7123], ["O", 0.4864, 0.3218, 0.394], ["O", 0.2507, 0.4874, 0.8797], ["O", 0.1732, 0.1528, 0.6205], ["O", 0.2657, 0.5485, 0.3115], ["O", 0.0073, 0.0442, 0.2342], ["O", 0.3575, 0.4609, 0.4573], ["Y", 0.7049, 0.8217, 0.5452], ["O", 0.5338, 0.4895, 0.8334], ["O", 0.9351, 0.9429, 0.3368], ["Y", 0.2668, 0.5752, 0.4108], ["O", 0.1817, 0.0275, 0.393], ["O", 0.888, 0.6062, 0.6131], ["H", 0.1032, 0.2019, 0.2236], ["H", 0.216, 0.9008, 0.2321], ["H", 0.9954, 0.9769, 0.2074], ["H", 0.6653, 0.1411, 0.2148], ["H", 0.5693, 0.5095, 0.8705], ["H", 0.1806, 0.4594, 0.9072], ["H", 0.6884, 0.986, 0.83], ["H", 0.982, 0.4759, 0.88]]}, "definitions": "The barrier for holes is the channel's valence edge less the insulator's, and that for electrons is the insulator's conduction edge less the channel's. By our own rule, the glass's valence edge passes over one filled level for every 20 anions, which in oxides usually puts it 0.2 to 0.7 eV under the highest, and with nitrogen can put it further. Its conduction edge passes over up to as many empty levels that are spread over fewer than ten atoms.", "run_times": ["r²SCAN and HSE06 on the channel in our DFT code, 2 runs (3 to 12 atoms): 24 to 45 s each on 16 vCPUs (AMD EPYC, Intel Xeon).", "melt, quench and vibrations of the glass with PET-MAD, 6 runs (99 atoms): 1,892 to 1,961 s each on 4 vCPUs (AMD EPYC).", "r²SCAN relaxation of the glass in our DFT code, 6 runs (99 atoms): 139 to 394 s each on 16 vCPUs (AMD EPYC).", "levels of the glass in our DFT code, once with HSE06 and twice with dielectric-dependent PBE0, 6 runs (99 atoms): 186 to 513 s each on 16 vCPUs (AMD EPYC).", "melt and quench of the film with PET-MAD, 16 runs (126 atoms): 1,921 to 4,593 s each on 4 vCPUs (AMD EPYC).", "relaxation of the sheet on the film with PET-MAD and D3, 16 runs (162 atoms): 393 to 769 s each on 4 vCPUs (AMD EPYC, Intel Xeon).", "r²SCAN+rVV10 relaxation of the stack in our DFT code, 15 runs (162 atoms): 89 to 144 s each on 16 vCPUs (AMD EPYC, Intel Xeon).", "r²SCAN+rVV10 relaxation of the stack in our DFT code, with no result as it stopped with an error, 2 runs: 157 to 203 s each on 16 vCPUs (AMD EPYC)."]}